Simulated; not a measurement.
{"formula": "RbTa(PO4)2", "space_group": "C2/m", "property": "band gap", "method": {"name": "HSE06, without phonons or spin–orbit coupling, but for the values that name the coupling", "program": "dft"}, "notes": ["The change that spin–orbit coupling makes to the gap is from HSE06 made self-consistent with it.", "Coordinates of k are in the reciprocal axes of the conventional cell."], "structure": {"cell": {"a": 8.641, "b": 5.24, "c": 8.418, "beta": 93.38}, "sites": [["Rb", "2a", 0, 0, 0], ["Ta", "2c", 0, 0, 0.5], ["P", "4i", 0.3578, 0, 0.7027], ["O", "4i", 0.2149, 0, 0.5807], ["O", "4i", 0.3182, 0, 0.8708], ["O", "8j", 0.0446, 0.2632, 0.3416]], "relaxed_in": "r²SCAN", "starting_structure": "a calculated one from the Materials Project"}, "values": {"band_gap_eV": 5.09, "gap_type": "indirect", "valence_top_at": "zone-boundary point k = (1, 0, 0)", "conduction_bottom_at": "Γ", "least_direct_gap_eV": 5.2, "least_direct_gap_at": "zone-boundary point k = (1, 0, 0)", "band_gap_with_spin_orbit_eV": 5.02, "least_direct_gap_with_spin_orbit_eV": 5.14}, "ground_state": {"method": "r²SCAN", "program": "dft", "energy_above_hull_meV_per_atom": 0, "band_gap_eV": 3.95, "band_gap_with_spin_orbit_eV": 3.87, "magnetic_order": "none"}, "notes_on_the_results": {"on_the_method": {"known_error": "In our tests on 35 oxides of early transition metals to which it gave over 4 eV, HSE06's gap was always wider than the measured one, mostly an edge of absorption, by 1.0 eV on average."}}, "run_times": {"this_property": ["HSE06 single point with band energies (12 atoms, 30 k-points, bands at 5 k-points): 18 s on 16 vCPUs (AMD EPYC).", "HSE06 single point (12 atoms, 24 k-points): 11 s on 16 vCPUs (AMD EPYC).", "HSE06+SOC single point (12 atoms, 24 k-points): 43 s on 16 vCPUs (AMD EPYC).", "Together these used 19 vCPU-minutes."]}}